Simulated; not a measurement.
{"formula": "C6H6O2S", "space_group": "P2_1/c", "property": "refractive index and optical absorption", "method": {"name": "r²SCAN+rVV10 by independent particles, moved to HSE06's gap, without excitons, local fields, phonons or spin–orbit coupling", "program": "dft", "known_error": "In our tests on three crystals of molecules or rare-gas atoms the refractive index was 6 to 9% too high, partly because their relaxed cells are denser than the measured ones."}, "notes": ["Local fields, which are strong in a molecule or a molecular ion, would lower the index most along its bonds, and can halve the birefringence, though they hardly changed a carbonate's.", "The onsets rest on HSE06's gap, which is too narrow in such crystals, and leave out excitons, which lower a real edge and so take back much of that error, or reverse it. In our two tests, that gap lay 0.3 and 0.4 eV above the measured edge of absorption.", "Coordinates of k are in the reciprocal axes of the conventional cell.", "The remaining notes are on the crystal's structure and ground state.", "In a crystal of molecules, the gap in r²SCAN+rVV10 was typically 35 to 45% narrower than by G₀W₀ in our tests."], "structure": {"cell": {"a": 5.329, "b": 8.504, "c": 13.486, "beta": 99.88}, "sites": [["C", "4e", 0.0661, 0.1331, 0.3066], ["C", "4e", 0.0756, 0.7164, 0.5335], ["C", "4e", 0.1269, 0.1819, 0.4797], ["C", "4e", 0.1353, 0.7321, 0.2117], ["C", "4e", 0.2204, 0.6877, 0.6315], ["C", "4e", 0.2941, 0.1435, 0.5755], ["H", "4e", 0.1453, 0.0677, 0.2503], ["H", "4e", 0.224, 0.1958, 0.639], ["H", "4e", 0.2312, 0.7527, 0.7885], ["H", "4e", 0.2863, 0.575, 0.4791], ["H", "4e", 0.3106, 0.0164, 0.5863], ["H", "4e", 0.4859, 0.1884, 0.5742], ["O", "4e", 0.1398, 0.6437, 0.4531], ["O", "4e", 0.1921, 0.1061, 0.3996], ["S", "4e", 0.4707, 0.5642, 0.6459]], "relaxed_in": "r²SCAN+rVV10", "starting_structure": "a measured one from the Crystallography Open Database"}, "values": {"refractive_index_at_long_wavelengths": 1.94, "electronic_permittivity": 3.76, "refractive_index_at_589_nm": 2.08, "refractive_index_at_589_nm_by_polarisation": {"at 13° from c": 1.91, "along b": 2.02, "at 23° from a": 2.3}, "birefringence_at_long_wavelengths": 0.241, "birefringence_at_589_nm": 0.394, "abbe_number": 6.8, "onset_of_direct_absorption_at_1_per_μm_eV": 3.1, "onset_above_band_gap_eV": 0.04, "onset_of_direct_absorption_at_10_per_μm_eV": 3.22, "direct_absorption_at_589_nm_per_μm": 0, "efficiency_of_an_ideal_solar_cell_0.5_μm_thick_by_direct_absorption_percent": 3.4}, "ground_state": {"method": "r²SCAN+rVV10", "program": "dft", "energy_above_hull_meV_per_atom": 239, "magnetic_order": "none"}, "notes_on_the_results": {"notes": ["Every transition is moved up by 0.74 eV, which makes the least direct gap 3.10 eV, as in HSE06. The band gap in HSE06 is 3.06 eV, and without phonons nothing is absorbed between the two.", "The transition across r²SCAN+rVV10's least direct gap, at the zone-boundary point k = (0.5, 0, 0), is forbidden or nearly so: its Kane energy 2|p|²/m is under 0.01 eV. The first transition at that point whose mean Kane energy is 1 eV or more lies 0.18 eV higher.", "Some polarisation reaches 1 per μm at 3.10 eV, and at 3.20 eV all of them do, a spread of 0.10 eV. The first polarisation lies at 3° from a and the last along c, 84° apart.", "Up to 10 eV, the mean ε₂, smoothed by 0.1 eV, has peaks of 6.9 at 3.5 eV, 3.1 at 4.7 eV, 1.9 at 6.3 eV and 2.7 at 7.8 eV.", "Sunlight (AM1.5G) offers 1.5 mA/cm² above the band gap of 3.06 eV, of which a film 500 nm thick on a mirror, with no reflection at its front, absorbs 1.3. With only the radiative loss of a perfect absorber with that gap, a film's efficiency would be 3.4%."]}, "run_times": {"this_property": ["HSE06 single point with band energies (60 atoms, 20 k-points, bands at 7 k-points): 28 s on 32 vCPUs (AMD EPYC).", "r²SCAN+rVV10 single point with independent-particle optics (60 atoms, 30 k-points, 242 bands, k·p interpolation between the k-points): 35 s on 16 vCPUs (Intel Xeon).", "r²SCAN+rVV10 single point with independent-particle optics (60 atoms, 30 k-points, 1 k-point for the optics, 78 empty bands): 21 s on 16 vCPUs (AMD EPYC).", "Together these used 30 vCPU-minutes."]}}